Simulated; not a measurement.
{"material": "amorphous B₀.₉Al₀.₁O₁.₅ on Si", "family": "amorphous insulators on silicon, germanium and other cubic channels", "design": {"channel": "Si", "host": "B", "guest": "Al", "share": 0.1, "nitrogen": 0}, "what": "one cell of amorphous B₀.₉Al₀.₁O₁.₅", "formula": "Al5B47O78", "method": "Quenched from the melt with the learned potential PET-MAD, which also gave the vibrations, and relaxed with its cell in r²SCAN (our DFT code). The gap with vibrations is from one snapshot, so its difference from the gap at rest is noisy. A gap is at Γ. It passes over one filled level for every 20 anions, and up to as many empty ones that are spread over fewer than ten atoms. The optical permittivity is from r²SCAN in VASP.", "check_against_measurements": {"summary": "This method failed its check, against internal photoemission from one group on 12 channels and photoemission from seven groups on silicon. Between channels, a change in the insulator's conduction edge over the channel's valence edge was 0.68 eV off (root mean square), where 0.5 was allowed and predicting no change gives 0.70. A change of insulator was 0.69 eV off for electrons, against 0.64, and 0.87 for holes, against 0.92. Without silica, both were about twice as far off as predicting no change. Against internal photoemission, the conduction edges of insulators other than silica lay 0.5 eV too low on silicon, on average, and 0.5 eV too high on germanium. Barriers for holes were 0.7 eV too high on average, and Al₂O₃'s and HfO₂'s on silicon 0.9 to 2.3 eV too high. Nine of the alloy channels weren't compared, SiGe among them. The channel's gap, which the barrier for electrons subtracts, is unchecked, as are the density, the permittivity and the bonds.", "properties": {}}, "caveats": ["By our own rule, a cell is partly crystallised if its cations' strongest Bragg peak is over half a perfect crystal's. Glassy ones have 0.15 to 0.4 of it, and some lie between.", "The hybrid's gaps of these glasses can miss those of real films by about 2 eV either way. Silica's is 9.9 eV against a measured 8.9 (Afanas'ev and Stesmans, 2000)."], "quench_ps": 14.1, "partly_crystallised": false, "density_g_cm3": 1.729, "optical_permittivity_zz": 2.028, "gap_ev": {"r2scan": 5.949, "hse06": 7.037, "dielectric_dependent_pbe0": 10.222, "dielectric_dependent_pbe0_with_vibrations": 9.278}, "cations": {"Al": {"anions_around": 4.0, "median_bond_angstrom": 1.732}, "B": {"anions_around": 3.0, "median_bond_angstrom": 1.366}}, "largest_force_left_ev_angstrom": 0.045, "structure_from_learned_potential": {"lattice_angstrom": [[12.263, 0.0, 0.0], [0.0, 12.263, 0.0], [0.0, 0.0, 12.263]], "sites_fractional": [["B", 0.3232, 0.6302, 0.675], ["B", 0.844, 0.4677, 0.9978], ["B", 0.4224, 0.8591, 0.0368], ["O", 0.2989, 0.6428, 0.9693], ["O", 0.2768, 0.9561, 0.572], ["Al", 0.9631, 0.5266, 0.2674], ["B", 0.2394, 0.9364, 0.1293], ["B", 0.8691, 0.8744, 0.3155], ["O", 0.44, 0.0412, 0.5293], ["O", 0.4987, 0.8959, 0.9684], ["O", 0.8234, 0.5731, 0.9616], ["B", 0.1677, 0.9304, 0.5607], ["O", 0.6225, 0.2681, 0.6299], ["O", 0.2682, 0.342, 0.7434], ["O", 0.7897, 0.428, 0.0843], ["O", 0.2795, 0.2249, 0.5918], ["O", 0.7861, 0.562, 0.7697], ["B", 0.0442, 0.3044, 0.3371], ["B", 0.3881, 0.6546, 0.0361], ["O", 0.1142, 0.674, 0.0144], ["Al", 0.2923, 0.6503, 0.357], ["O", 0.0345, 0.5649, 0.1517], ["O", 0.5785, 0.5268, 0.4342], ["O", 0.2166, 0.8109, 0.9214], ["O", 0.4991, 0.0292, 0.1679], ["B", 0.5473, 0.2084, 0.396], ["O", 0.8217, 0.0834, 0.106], ["O", 0.2433, 0.6964, 0.6331], ["O", 0.6632, 0.4361, 0.2294], ["B", 0.5475, 0.0345, 0.4945], ["O", 0.5003, 0.2711, 0.4784], ["O", 0.7863, 0.8017, 0.313], ["O", 0.2714, 0.5419, 0.2682], ["B", 0.7915, 0.0148, 0.1897], ["O", 0.1277, 0.9031, 0.4584], ["O", 0.4479, 0.569, 0.0688], ["B", 0.65, 0.0428, 0.7661], ["O", 0.0548, 0.3179, 0.8431], ["O", 0.9911, 0.6175, 0.3762], ["B", 0.334, 0.2944, 0.6578], ["B", 0.8524, 0.0021, 0.7781], ["O", 0.0101, 0.2387, 0.4229], ["B", 0.473, 0.5318, 0.3976], ["B", 0.2088, 0.2892, 0.2091], ["O", 0.1253, 0.2585, 0.273], ["O", 0.5331, 0.7644, 0.8316], ["O", 0.7968, 0.7296, 0.8551], ["B", 0.7583, 0.4695, 0.1863], ["B", 0.0282, 0.9384, 0.4196], ["B", 0.0455, 0.1394, 0.4539], ["O", 0.7547, 0.0333, 0.7309], ["Al", 0.1733, 0.2517, 0.8269], ["B", 0.2772, 0.1995, 0.0325], ["B", 0.292, 0.8875, 0.3162], ["O", 0.8701, 0.9594, 0.2432], ["B", 0.6066, 0.0585, 0.157], ["O", 0.1268, 0.9781, 0.8767], ["O", 0.475, 0.3802, 0.1054], ["B", 0.8192, 0.4638, 0.7305], ["O", 0.4018, 0.6049, 0.4345], ["O", 0.2565, 0.1992, 0.9257], ["O", 0.9571, 0.8614, 0.383], ["O", 0.1559, 0.1473, 0.7222], ["B", 0.6944, 0.3223, 0.696], ["O", 0.3461, 0.4333, 0.973], ["B", 0.73, 0.7188, 0.3552], ["O", 0.5708, 0.9709, 0.7321], ["B", 0.777, 0.8354, 0.8694], ["Al", 0.0772, 0.018, 0.7521], ["O", 0.4158, 0.6673, 0.7195], ["B", 0.7431, 0.1336, 0.0447], ["B", 0.0546, 0.6423, 0.4542], ["O", 0.2351, 0.9474, 0.2367], ["O", 0.4412, 0.4536, 0.3164], ["O", 0.5489, 0.2435, 0.2934], ["B", 0.2472, 0.4843, 0.9573], ["O", 0.6355, 0.13, 0.0769], ["O", 0.1715, 0.4891, 0.0387], ["O", 0.1032, 0.9287, 0.6479], ["O", 0.4087, 0.7583, 0.0751], ["B", 0.4111, 0.0504, 0.1072], ["O", 0.2118, 0.2498, 0.1054], ["O", 0.0515, 0.6657, 0.5673], ["O", 0.5193, 0.8102, 0.6408], ["O", 0.2953, 0.3487, 0.2497], ["O", 0.1575, 0.9306, 0.0598], ["B", 0.523, 0.2853, 0.5848], ["B", 0.5724, 0.8434, 0.8993], ["O", 0.6292, 0.6809, 0.316], ["O", 0.125, 0.1277, 0.5327], ["B", 0.5677, 0.9111, 0.6377], ["B", 0.1633, 0.9074, 0.9475], ["B", 0.7008, 0.1998, 0.8625], ["O", 0.943, 0.0568, 0.7549], ["O", 0.678, 0.8724, 0.9112], ["O", 0.6827, 0.0034, 0.2162], ["B", 0.206, 0.7109, 0.9684], ["B", 0.8044, 0.6193, 0.8635], ["O", 0.6077, 0.9524, 0.5414], ["O", 0.3491, 0.9483, 0.3895], ["O", 0.7681, 0.1845, 0.9497], ["O", 0.2963, 0.7797, 0.3067], ["O", 0.0016, 0.4011, 0.3198], ["O", 0.9997, 0.0461, 0.4145], ["O", 0.7427, 0.6495, 0.4462], ["O", 0.9172, 0.4171, 0.754], ["O", 0.367, 0.142, 0.0749], ["B", 0.3536, 0.9801, 0.4955], ["B", 0.4887, 0.751, 0.7301], ["O", 0.213, 0.4938, 0.8482], ["O", 0.748, 0.4116, 0.6598], ["B", 0.9644, 0.3801, 0.8493], ["O", 0.4392, 0.32, 0.6542], ["O", 0.9203, 0.4032, 0.9486], ["B", 0.6457, 0.6086, 0.4033], ["O", 0.8549, 0.9097, 0.8432], ["B", 0.2639, 0.4573, 0.7588], ["B", 0.4245, 0.4574, 0.0498], ["B", 0.3282, 0.4497, 0.2764], ["Al", 0.5426, 0.3702, 0.2294], ["O", 0.6211, 0.1246, 0.8351], ["O", 0.3527, 0.9452, 0.0806], ["O", 0.8256, 0.536, 0.2418], ["O", 0.1785, 0.6487, 0.4501], ["O", 0.3036, 0.5185, 0.6767], ["B", 0.1853, 0.1687, 0.6139], ["O", 0.5902, 0.1071, 0.424], ["B", 0.1628, 0.6727, 0.5625], ["O", 0.7183, 0.2897, 0.8008], ["B", 0.104, 0.5733, 0.071]]}, "structure_after_r2scan": {"lattice_angstrom": [[12.088, 0.447, -0.617], [0.447, 12.239, 0.468], [-0.617, 0.468, 12.341]], "sites_fractional": [["B", 0.3205, 0.6317, 0.712], ["B", 0.8405, 0.4338, 0.032], ["B", 0.4506, 0.8847, 0.019], ["O", 0.2784, 0.6778, 0.9644], ["O", 0.2751, 0.964, 0.5589], ["Al", 0.9834, 0.5216, 0.2691], ["B", 0.2935, 0.9576, 0.1158], ["B", 0.912, 0.841, 0.2948], ["O", 0.3796, 0.0313, 0.4218], ["O", 0.5384, 0.907, 0.9665], ["O", 0.8553, 0.543, 0.003], ["B", 0.1811, 0.9273, 0.6008], ["O", 0.5774, 0.3343, 0.6264], ["O", 0.2254, 0.3504, 0.7457], ["O", 0.7869, 0.4059, 0.1194], ["O", 0.2239, 0.2482, 0.5898], ["O", 0.7514, 0.5927, 0.8289], ["B", 0.0705, 0.2874, 0.312], ["B", 0.3798, 0.6865, 0.0206], ["O", 0.1018, 0.7068, 0.0289], ["Al", 0.2718, 0.6474, 0.3574], ["O", 0.0504, 0.6012, 0.1786], ["O", 0.593, 0.5617, 0.4327], ["O", 0.1734, 0.8496, 0.9258], ["O", 0.5523, 0.0552, 0.1412], ["B", 0.5247, 0.2145, 0.4217], ["O", 0.8655, 0.0227, 0.0447], ["O", 0.2554, 0.7055, 0.6391], ["O", 0.6881, 0.4393, 0.2712], ["B", 0.489, 0.021, 0.4641], ["O", 0.4562, 0.2676, 0.4907], ["O", 0.8317, 0.771, 0.2766], ["O", 0.2557, 0.5176, 0.3141], ["B", 0.8459, 0.9779, 0.1459], ["O", 0.1048, 0.8739, 0.535], ["O", 0.4487, 0.5995, 0.0625], ["B", 0.6426, 0.0193, 0.7148], ["O", 0.0161, 0.3095, 0.8523], ["O", 0.0116, 0.5647, 0.4019], ["B", 0.2825, 0.3108, 0.6574], ["B", 0.8494, 0.9644, 0.7342], ["O", 0.0175, 0.2106, 0.3711], ["B", 0.4831, 0.5604, 0.3975], ["B", 0.2432, 0.295, 0.2207], ["O", 0.18, 0.257, 0.2972], ["O", 0.5434, 0.7636, 0.8504], ["O", 0.8418, 0.7237, 0.9276], ["B", 0.7711, 0.4648, 0.2111], ["B", 0.0366, 0.911, 0.4431], ["B", 0.0435, 0.1192, 0.4373], ["O", 0.7413, 0.9802, 0.6849], ["Al", 0.1422, 0.253, 0.8348], ["B", 0.2824, 0.221, 0.0422], ["B", 0.282, 0.8552, 0.2902], ["O", 0.9273, 0.9176, 0.2117], ["B", 0.6587, 0.0531, 0.1138], ["O", 0.093, 0.0329, 0.8932], ["O", 0.5026, 0.4134, 0.1241], ["B", 0.766, 0.4977, 0.7792], ["O", 0.4046, 0.6297, 0.4263], ["O", 0.2473, 0.2165, 0.9369], ["O", 0.9798, 0.8334, 0.3913], ["O", 0.1204, 0.1652, 0.724], ["B", 0.6503, 0.3624, 0.7084], ["O", 0.3413, 0.455, 0.0014], ["B", 0.7669, 0.7007, 0.3239], ["O", 0.5498, 0.9617, 0.7012], ["B", 0.8055, 0.8217, 0.8739], ["Al", 0.0661, 0.0278, 0.7532], ["O", 0.4156, 0.6564, 0.7676], ["B", 0.782, 0.0848, 0.9801], ["B", 0.0669, 0.6171, 0.471], ["O", 0.3215, 0.9347, 0.2217], ["O", 0.4549, 0.4741, 0.3278], ["O", 0.5582, 0.2633, 0.3332], ["B", 0.2313, 0.49, 0.9803], ["O", 0.6791, 0.1055, 0.0174], ["O", 0.1653, 0.5164, 0.0581], ["O", 0.1646, 0.9429, 0.7031], ["O", 0.4056, 0.792, 0.0435], ["B", 0.4494, 0.078, 0.0928], ["O", 0.2219, 0.2684, 0.1151], ["O", 0.0696, 0.6381, 0.5815], ["O", 0.4959, 0.7869, 0.6555], ["O", 0.3327, 0.354, 0.2493], ["O", 0.1933, 0.9712, 0.063], ["B", 0.4748, 0.3095, 0.5878], ["B", 0.5963, 0.8443, 0.8979], ["O", 0.6554, 0.6853, 0.287], ["O", 0.0857, 0.1238, 0.5451], ["B", 0.5269, 0.8889, 0.6244], ["B", 0.1488, 0.9523, 0.9579], ["B", 0.7074, 0.1767, 0.8068], ["O", 0.93, 0.0232, 0.7009], ["O", 0.7015, 0.8698, 0.8883], ["O", 0.7415, 0.9951, 0.1811], ["B", 0.1823, 0.7458, 0.9739], ["B", 0.8171, 0.618, 0.9202], ["O", 0.5269, 0.9193, 0.5169], ["O", 0.2673, 0.8798, 0.3944], ["O", 0.7943, 0.1245, 0.8773], ["O", 0.262, 0.7563, 0.2581], ["O", 0.02, 0.3831, 0.2731], ["O", 0.0212, 0.0188, 0.4029], ["O", 0.7748, 0.643, 0.4278], ["O", 0.8662, 0.4375, 0.7904], ["O", 0.3875, 0.1711, 0.0854], ["B", 0.3075, 0.9581, 0.457], ["B", 0.4865, 0.7381, 0.756], ["O", 0.1847, 0.4749, 0.875], ["O", 0.6765, 0.468, 0.7132], ["B", 0.9231, 0.3668, 0.8723], ["O", 0.3873, 0.3352, 0.6503], ["O", 0.883, 0.3539, 0.9729], ["B", 0.6676, 0.6217, 0.3873], ["O", 0.8742, 0.8786, 0.8151], ["B", 0.2362, 0.4562, 0.7856], ["B", 0.4322, 0.4866, 0.0644], ["B", 0.3406, 0.4484, 0.2987], ["Al", 0.5615, 0.3875, 0.2576], ["O", 0.6279, 0.1183, 0.7576], ["O", 0.3927, 0.9807, 0.0566], ["O", 0.8406, 0.542, 0.2392], ["O", 0.1748, 0.6679, 0.4556], ["O", 0.288, 0.527, 0.7251], ["B", 0.1424, 0.1826, 0.6163], ["O", 0.555, 0.1038, 0.4526], ["B", 0.1694, 0.682, 0.569], ["O", 0.7038, 0.287, 0.7878], ["B", 0.1037, 0.6058, 0.0906]]}, "run_times": ["r²SCAN and HSE06 on the channel's crystal in our DFT code (8 atoms): 26 s on 16 vCPUs (Intel Xeon).", "melt, quench and vibrations of the glass with PET-MAD, 6 runs (130 atoms): 1,109 to 1,446 s each on 4 vCPUs (Intel Xeon).", "r²SCAN relaxation of the glass in our DFT code, 6 runs (130 atoms): 233 to 2,054 s each on 16 vCPUs (AMD EPYC, Intel Xeon).", "levels of the glass in our DFT code, once with HSE06 and twice with dielectric-dependent PBE0, 6 runs (130 atoms): 219 to 491 s each on 16 vCPUs (AMD EPYC, Intel Xeon).", "melt and quench of the insulator on the channel with PET-MAD, 10 runs (249 atoms): 876 to 1,193 s each on 16 vCPUs (AMD EPYC, Intel Xeon).", "r²SCAN relaxation of the stack in our DFT code, 10 runs (249 atoms): 139 to 665 s each on 16 vCPUs (AMD EPYC, Intel Xeon)."]}